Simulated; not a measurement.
{"formula": "Cd2FeGeO4", "space_group": "P1", "property": "magnetic ground state among collinear orders", "method": {"name": "r²SCAN+U (U = 2.5 eV on Fe)", "program": "dft", "known_error": "On oxides and halides with a U in our tests, it told rightly whether a magnet has a net moment or is an antiferromagnet in 158 of 184, missed measured ordered moments by 0.3 μB on average, and gave an order to 10 of 11 that really have none. Its competing phases and elements may have used any of our builds. Put on one zero, their energies agreed within 0.13 meV per atom in nine of ten, but about one magnetic run in fifty ended in another state."}, "notes": ["The moments are spins alone, and a site's is that within a sphere whose radius is about 0.4 of its atom's shortest bond.", "A label such as O1 counts that element's sites, in the structure's order.", "In our tests on oxides, the gap in r²SCAN with a U missed measured ones by 0.5 eV on average, and was about as often too wide as too narrow."], "caution": "Some of these results are doubtful; see the notes after them.", "values": {"magnetic_order": "antiferromagnetic", "kind_of_order_is_decided_in_this_method": true, "net_moment_μB_per_formula_unit": 0.0, "site_moments_μB": {"Fe": [3.38, -3.38], "O1": [0.03, -0.03], "O3": [0.03, -0.03]}, "list_of_orders": [{"order": "the ground state's order (spins opposed in all of the Fe–Fe pairs at 5.12 Å, none at 5.21 Å and none at 5.39 Å)", "energy_meV_per_magnetic_atom": -5.6}, {"order": "spins opposed in all of the Fe–Fe pairs at 5.12 Å, none at 5.21 Å and all at 5.39 Å", "energy_meV_per_magnetic_atom": -5.5}, {"order": "spins opposed in all of the Fe–Fe pairs at 5.12 Å, all at 5.21 Å and all at 5.39 Å", "energy_meV_per_magnetic_atom": -5.1}, {"order": "spins opposed in all of the Fe–Fe pairs at 5.12 Å, all at 5.21 Å and none at 5.39 Å", "energy_meV_per_magnetic_atom": -4.6}, {"order": "parallel spins", "energy_meV_per_magnetic_atom": 0}]}, "structure": {"cell": {"a": 5.121, "b": 5.21, "c": 5.386, "alpha": 64.24, "beta": 65.43, "gamma": 61.68}, "sites": [["Cd", "1a", 0, 0, 0], ["Cd", "1a", 0.213, 0.2182, 0.2254], ["Fe", "1a", 0.8024, 0.6492, 0.8142], ["Ge", "1a", 0.5069, 0.4673, 0.5311], ["O", "1a", 0.1727, 0.4789, 0.4968], ["O", "1a", 0.4034, 0.6246, 0.8064], ["O", "1a", 0.6597, 0.7136, 0.2064], ["O", "1a", 0.7823, 0.1005, 0.6288]], "relaxed_in": "r²SCAN+U (U = 2.5 eV on Fe)", "starting_structure": "a calculated one from the Alexandria database"}, "ground_state": {"method": "r²SCAN+U", "program": "dft", "energy_above_hull_meV_per_atom": 158}, "notes_on_the_results": {"notes": ["By their coarse meshes of k-points, the list's energies can be several meV off.", "Spins are opposed in all of the Fe–Fe pairs at 5.12 Å and in none at 5.21 Å. The spins form alternating (100) layers, 4.3 Å apart.", "This is the lowest state found from nine collinear starts. The list's distances and energies, per Fe, are from rougher runs with fewer k-points, on the structure relaxed from parallel spins. With the full k-points, and relaxed only where that promised a gain, this state lies 5.6 meV per Fe below parallel spins. Relaxing this order promised next to no gain, so its structure is the one to which the parallel start relaxed. The list leaves out further states, from −2.9 up.", "The electrons with a U may settle in several states, and this is the lowest that a search found in this cell."]}}